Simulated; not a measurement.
{"formula": "Y2TiPt3Ga4", "space_group": "P-4m2", "property": "orbital make-up of the electronic states", "method": {"name": "r²SCAN, with Löwdin's projections of the states", "program": "our DFT code", "known_error": "In our tests on 61 crystals, our DFT code and VASP agreed within 0.05 eV on a centre and 1 point on a share nine times in ten, but another choice of orbitals often changes a share by 10 to 60% of itself, and typically moves a centre by 0.1 eV, or by 0.3 for an early metal's d and 0.7 for a metal's p."}, "notes": ["Our DFT code projects the states on free atoms' orbitals, made orthogonal by Löwdin's method, and our own script averages over energy, so counts and shares are approximate.", "A shell's centre is the mean energy of the middle 80% of its filled states, over all its element's atoms, and its marks are the means around their 10% and 90% points. Its count includes its share of the bonds, so a formally empty shell has one too.", "Energies are from the Fermi level, and states are counted down to −12 eV, or −17 for Y 4d, Ti 3d, Ga 4s and Ga 4p. A shell may have gaps between its marks, so its centre is a mean and needn't be a level. Weight in a distant band can pull a mark far out, and the centre too.", "Densities of states are of both spins, and are converged to about 5%, except beside narrow peaks and in dips. Those at the Fermi level are averaged over about 0.1 eV, so beside a steep edge they take in its tail.", "The rest of the states lies in shells that aren't named, such as most elements' outer s, or in no orbital, as between the atoms. Most metals' empty p shells aren't projected on, so their neighbours' counts and shares take in part of that weight.", "The d shell of Y is wide enough to take in part of the neighbours' states, so its weight in the filled states and at the Fermi level can be too high.", "These states are calculated without spin–orbit coupling, which would split Pt 5d."], "structure": {"cell": {"a": 4.049, "c": 11.286}, "sites": [["Y", "2g", 0, 0.5, 0.2489], ["Ti", "1a", 0, 0, 0], ["Pt", "1b", 0.5, 0.5, 0], ["Pt", "2g", 0, 0.5, 0.6358], ["Ga", "1c", 0.5, 0.5, 0.5], ["Ga", "1d", 0, 0, 0.5], ["Ga", "2g", 0, 0.5, 0.8547]], "relaxed_in": "r²SCAN", "starting_structure": "a calculated one from the Alexandria database"}, "values": {"filled_shells": {"Y 4d": {"electrons_per_atom": 1.9, "centre_eV": -2.53, "lower_mark_eV": -6.7, "upper_mark_eV": -0.3}, "Ti 3d": {"electrons_per_atom": 2.8, "centre_eV": -1.52, "lower_mark_eV": -4.9, "upper_mark_eV": -0.2}, "Pt 5d": {"electrons_per_atom": 8.9, "centre_eV": -3.79, "lower_mark_eV": -5.2, "upper_mark_eV": -2.2}, "Ga 4s": {"electrons_per_atom": 1.1, "centre_eV": -6.94, "lower_mark_eV": -9.4, "upper_mark_eV": -2.0}, "Ga 4p": {"electrons_per_atom": 2.3, "centre_eV": -3.17, "lower_mark_eV": -6.9, "upper_mark_eV": -0.5}}, "states_at_the_fermi_level_per_eV_per_atom": 0.62, "mean_states_per_eV_per_atom_in_ranges_from_the_fermi_level": {"−1.5 to 0 eV": 0.6, "−0.3 to 0 eV": 0.62, "0 to 0.3 eV": 0.58, "0 to 1.5 eV": 0.59}, "shares_at_the_fermi_level_percent": {"Ga 4p": 31, "Ti 3d": 23, "Y 4d": 19, "Pt 5d": 16, "Ga 4s": 4, "the rest": 7}, "states_at_the_fermi_level_per_eV_per_atom_of_its_element": {"Y 4d": 0.59, "Ti 3d": 1.44, "Pt 5d": 0.34, "Ga 4s": 0.058, "Ga 4p": 0.48}}, "ground_state": {"method": "r²SCAN", "program": "our DFT code", "energy_above_hull_meV_per_atom": 95, "magnetic_order": "none"}, "notes_on_the_results": {"notes": ["Within 1.5 eV of the Fermi level the density of states, per eV and atom and averaged over about 0.1 eV, is highest (0.80) at +0.90 eV. Within 1.5 eV of the Fermi level it is lowest (0.42) at the lower end of that range."]}, "run_times": {"this_property": ["Our DFT code, r²SCAN single point with density of states (10 atoms, 324 k-points, 1,536-point k-mesh for the density of states): 25 s on 16 vCPUs (AMD EPYC)."]}}